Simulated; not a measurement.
{"formula": "EuCo2Al9", "space_group": "P6/mmm", "property": "relaxed structure and formation energy", "method": {"name": "r²SCAN", "program": "dft", "known_error": "On alloys and other crystals with few anions or none in our tests, it missed measured formation enthalpies by 0.05 eV per atom and volumes by 1.5% on average. Its competing phases and elements may have used one too. Put on one zero, their energies agreed within 0.13 meV per atom in nine of ten, but about one magnetic run in fifty ended in another state."}, "notes": ["A learned potential took the relaxation's first steps, and DFT finished it. No distortion of lower symmetry was looked for, except any that an order of spins or orbitals brings, so the crystal may be unstable against one.", "The hull is built from a list of measured and predicted phases of these elements, in the same method. Most of those were relaxed by a learned potential and then loosely by DFT, which in a few left the potential's cell as it was.", "In our tests the cohesive energies of 22 transition metals missed by 0.4 eV per atom on average, and a compound carries its elements' errors in proportion.", "The states at the Fermi level are averaged over about 0.1 eV.", "A label such as Al1 counts that element's sites, in the structure's order.", "Our list of phases has no other structure of this formula, so none was compared.", "r²SCAN can choose the wrong magnetic order in a metal."], "caution": "Some of these results are doubtful; see the notes after them.", "structure": {"cell": {"a": 7.818, "c": 3.882}, "sites": [["Eu", "1a", 0, 0, 0], ["Co", "2c", "1/3", "2/3", 0], ["Al", "3f", 0.5, 0, 0], ["Al", "6m", 0.2141, 0.4282, 0.5]], "relaxed_in": "r²SCAN", "before_relaxation": {"source": "a measured one from the Crystallography Open Database", "space_group": "P6/mmm", "cell": {"a": 7.865, "c": 3.898}, "sites": [["Eu", "1a", 0, 0, 0], ["Co", "2c", "1/3", "2/3", 0], ["Al", "3f", 0.5, 0, 0], ["Al", "6m", 0.2127, 0.4254, 0.5]]}}, "values": {"formation_energy_eV_per_atom": -0.403, "energy_above_hull_meV_per_atom": 0, "cohesive_energy_eV_per_atom": 4.07, "band_gap_eV": 0.0, "states_at_fermi_level_per_eV_per_atom": 0.16, "unenhanced_sommerfeld_coefficient_mJ_per_K2_per_mol_of_atoms": 0.38, "density_g_per_cm3": 4.14, "volume_Å3_per_atom": 17.12, "magnetic_order": "ferromagnetic", "kind_of_order_is_decided_in_this_method": false, "net_moment_μB_per_formula_unit": 6.97, "dimensions_of_bonding": 3, "is_polar": false, "nearest_neighbours_Å": {"Co–Al": 2.26, "Eu–Al": 3.49}, "neighbours": {"Eu": "18 Al (12 at 3.49 and 6 at 3.91 Å) and 2 Eu at 3.88 Å", "Co": "9 Al (3 at 2.26 and 6 at 2.52 Å)", "Al1": "2 Co at 2.26 Å (180° apart), 8 Al at 2.80 Å and 2 Eu at 3.91 Å [6 more Al at 3.88 to 3.91 Å]", "Al2": "2 Co at 2.52 Å (100° apart), 8 Al (6 at 2.80 and 2 at 2.90 Å) and 2 Eu at 3.49 Å"}, "shortest_distances_of_other_pairs_Å": {"Co–Co": 3.88}, "lowest_mixture_of_other_formulas": [{"formula": "EuCo2Al10", "space_group": "Cmcm", "share_of_atoms": 0.722, "formation_energy_eV_per_atom": -0.353, "structure_is_by_analogy": true}, {"formula": "Co2Al5", "space_group": "P6_3/mmc", "share_of_atoms": 0.194, "formation_energy_eV_per_atom": -0.408, "structure_is_from": "the Materials Project"}, {"formula": "EuAl2", "space_group": "Fd-3m", "share_of_atoms": 0.083, "formation_energy_eV_per_atom": -0.442, "structure_is_from": "the Materials Project"}], "energy_above_that_mixture_meV_per_atom": -31}, "measured": ["Measured at an unlisted temperature: a = 7.865 Å and c = 3.898 Å (Thiede and Jeitschko, Zeitschrift für Kristallographie - New Crystal Structures 214, 149, 1999; COD 8101513). The relaxed volume is 1.6% smaller. In the measured cell, the relaxed fractional coordinates put every atom within 0.02 Å of its measured place.", "Measured: volume 17.40 Å³/atom (293 K, diffraction)."], "notes_on_the_results": {"notes": ["Another state ties with parallel spins, which are shown by convention.", "The formation energy is relative to distorted bcc Eu (antiferromagnetic in r²SCAN), ferromagnetic fcc Co (lower in r²SCAN than its usual form) and fcc Al.", "The relaxed crystal is itself among the listed phases, one from the Materials Project, and the Materials Project or the COD lists a sample in its space group.", "r²SCAN puts Eu's filled 4f levels too high, which narrows the gap of a compound of divalent Eu or closes it, and its volume can be 5% too small. r²SCAN puts the magnetic metals Cr, Fe and Co too low in energy beside many of their compounds, so one that has been made can seem unstable, most of all where that element is among its competing phases. In our tests, the formation energies of CoSb, Co₂P, Zr₂Co, HfCo₂, FeGe, FeSi and Cr₃Si lay about 0.1 to 0.2 eV per atom above measured ones, but those of Pt's alloys with Cr or Fe (CrPt₃, FePt, FePt₃ and Fe₃Pt) lay about as far below.", "The magnetic order is undecided, since the lowest states are too close to rank with confidence."]}, "run_times": {"relaxation_and_ground_state": ["r²SCAN single point, 3 runs (12 atoms, spin-polarised): from 12 s (54 k-points) to 16 s (360 k-points, light settings) on 4 vCPUs (AMD EPYC), summing to 41 s.", "r²SCAN single point, 6 runs (spin-polarised): from 8 s (24 atoms, 5×5×5 k-mesh, light settings) to 34 s (24 atoms, 312 k-points) on 16 vCPUs (AMD EPYC), summing to 1.7 min.", "r²SCAN relaxation (12 atoms, 250 k-points, spin-polarised, 5 steps): 12 s on 16 vCPUs (AMD EPYC).", "r²SCAN single point with band energies (12 atoms, 624 k-points, bands at 128 k-points, spin-polarised): 22 s on 16 vCPUs (AMD EPYC).", "Together these used 39 vCPU-minutes."]}}